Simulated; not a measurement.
{"formula": "RbH2PO4", "space_group": "I-42d", "property": "Bader charges", "method": {"name": "r²SCAN, with Bader's analysis of the density", "program": "our DFT code", "known_error": "In our tests on over 100 crystals, our DFT code's and VASP's mean charges of an element differed by 0.01 e in the median, and by about 0.3 e at most, in perchlorates, where our DFT code's match a calculation with all the electrons."}, "notes": ["A Bader charge is not an oxidation state: in a salt it's usually smaller, and in an alloy it also counts how the atoms share the space.", "Our own script averages the atoms' charges, and gives any maximum of the density on a bond between two like atoms of a non-metal or metalloid to those atoms.", "The remaining notes are on the crystal's structure and ground state.", "A real form can lie above another if it is made at high pressure or temperature. DFT can also misrank two forms, as r²SCAN puts rutile above anatase, and hcp Co above bcc.", "The gap in r²SCAN is typically 20 to 30% too narrow, by our tests."], "caution": "The crystal's structure or ground state is in some doubt; see the notes after the results.", "structure": {"cell": {"a": 7.565, "c": 7.265}, "sites": [["Rb", "4a", 0, 0, 0], ["H", "8d", 0.3639, 0.25, 0.125], ["P", "4b", 0, 0, 0.5], ["O", "16e", 0.0916, 0.6406, 0.8711]], "relaxed_in": "r²SCAN", "starting_structure": "a calculated one from the Materials Project"}, "values": {"mean_charges_e": {"Rb": 0.9, "H": 0.67, "P": 3.88, "O": -1.53}, "mean_basin_volumes_Å3": {"Rb": 26.9, "H": 1.1, "P": 2.9, "O": 17.6}}, "ground_state": {"method": "r²SCAN", "program": "our DFT code", "energy_above_hull_meV_per_atom": 10, "magnetic_order": "none"}, "notes_on_the_results": {"notes": ["The remaining notes are on the crystal's structure and ground state.", "The crystal lies 10 meV per atom above another structure of this formula, one from the Materials Project in space group Fdd2."]}, "run_times": {"this_property": ["Our DFT code, r²SCAN single point with Bader charges (16 atoms, 192 k-points): 19 s on 4 vCPUs (AMD EPYC)."]}}